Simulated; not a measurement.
{"formula": "Sr2CrN3", "space_group": "P-1", "property": "point defect", "of": {"defect": "P on N's site", "site": ["N", "2i", 0.1327, 0.3542, 0.7372]}, "method": {"name": "HSE06 supercell at one k-point, with the atoms held where r²SCAN left them after a search in PBEsol, and corrected for its size", "program": "VASP 6.6.1, with our DFT code for the band gap and the permittivities, and pydefect 0.10.1 for the correction", "known_error": "This sort of defect wasn't checked systematically, but donors' levels deeper than 0.1 eV were 0.3 eV from measured ones on average, and anion vacancies' 0.5 eV."}, "notes": ["An electron that might trap itself beside it wasn't sought. Only the nearest neighbours are listed, so longer bonds may be left out."], "caution": "Some of these results are doubtful; see the notes after them.", "structure": {"cell": {"a": 5.716, "b": 5.952, "c": 6.644, "alpha": 72.94, "beta": 67.99, "gamma": 64.38}, "sites": [["Sr", "2i", 0.0839, 0.1851, 0.1699], ["Sr", "2i", 0.3416, 0.557, 0.3032], ["Cr", "2i", 0.3617, 0.0575, 0.6819], ["N", "2i", 0.1327, 0.3542, 0.7372], ["N", "2i", 0.3089, 0.9163, 0.4923], ["N", "2i", 0.4003, 0.8377, 0.909]], "relaxed_in": "r²SCAN", "starting_structure": "a measured one from the Crystallography Open Database"}, "values": {"host_band_gap_eV": 1.95, "stable_charges": null, "transition_levels": [{"charges": "+1/0", "above_valence_band_eV": null, "below_conduction_band_eV": null}, {"charges": "0/-1", "above_valence_band_eV": null, "below_conduction_band_eV": null}]}, "ground_state": {"method": "r²SCAN", "program": "our DFT code", "energy_above_hull_meV_per_atom": 0, "magnetic_order": "none"}, "notes_on_the_results": {"notes": ["Charges from +2 to −2 were calculated, in a supercell of 60 atoms whose images lie 9.5 Å apart. There, at one mean-value k-point, away from Γ, VASP relaxed 14 defect structures with PBEsol, and then, with r²SCAN, the best at each charge that the defect held. A relaxation stops, often at its first step in the second functional, once it is predicted to gain under 4 meV more in the first or 8 meV in the second, and that gain is counted. One that runs out of steps may have up to 50 meV left. The size correction (after Kumagai and Oba) uses a static permittivity of 14.7 to 16.5 by axis. Of three sites it is on the one that is lowest at a charge of 0, by 0.07 and 0.43 eV in PBEsol. Its other charges were started only there, and on another site its levels may differ.", "VASP then ran HSE06 on three of the defect's structures and on the perfect cell, with the atoms held. Those are the states that were stable in r²SCAN or might become so, and the hybrid hasn't tested any other charge. The valence-band top is the perfect cell's highest level, moved by r²SCAN's step from its k-point to the true top, and the gap of 2.0 eV is HSE06's by our DFT code.", "The study in r²SCAN has these doubts. A hole traps itself beside it by 0.31 eV, and in the perfect crystal by 0.28 eV, so the defect hardly binds it, and the energy and levels at a charge of +1 aren't counted. The hybrid ran only on its structures, so a level beside a charge of +1 isn't settled here either.", "As the Fermi level rises through the gap, the defect's charge seems to go from +1 to 0, then −1. (+1/0) isn't settled, and came out 0.62 eV above the valence-band top and 1.33 eV below the conduction-band bottom. (0/−1) isn't settled, and came out 1.11 eV above the valence-band top and 0.84 eV below the conduction-band bottom.", "Counting from the valence-band top, the study from r²SCAN's energies, in the same gap, has (+1/0) at 0.31 eV; (0/−1) at 1.49 eV. That study's energy at a charge of +1 isn't plain r²SCAN's, whose self-interaction tends to spread a carrier. The trapped hole's energy is taken from its orbital, as calculated in the same structure without that carrier. Not all of that study's levels are settled.", "At a charge of 0, it has 1 Cr at 2.13 Å, where N had 1 Cr at 1.73 Å. At a charge of −1, with one unpaired electron, it has 1 Cr at 2.18 Å, where N had 1 Cr at 1.73 Å. At a charge of +1, with one unpaired electron and 76% of the atoms' spin on two Cr, it has 1 Cr at 2.14 Å, where N had 1 Cr at 1.73 Å.", "At a charge of −1, HSE06 leaves a force of 0.7 eV/Å, net of any in the perfect cell, on an atom, so that state might gain up to some tenths of an eV by relaxing. With self-interaction taken out, the study in r²SCAN traps a hole 0.31 eV from the valence-band top, at a charge of +1. Methods can differ by half an eV or more on such a carrier, even on one structure.", "At a charge of −1 the host's own atoms have taken moments in the hybrid, which the runs without spin lack. That can make it far too stable, so these levels and energies can't be trusted.", "The remaining notes are on the crystal's structure and ground state.", "At its size, the gap in r²SCAN is typically 20 to 40% too narrow, by our tests, and can be under half the real one."]}, "run_times": {"this_property": ["Our DFT code, r²SCAN single point (12 atoms, 48 k-points): 9 s on 4 vCPUs (AMD EPYC).", "Our DFT code, HSE06 single point with band energies (12 atoms, 100 k-points, bands at 6 k-points): 2.6 min on 16 vCPUs (AMD EPYC).", "Our DFT code, r²SCAN single point with band energies (12 atoms, 100 k-points, bands at 4 k-points): 16 s on 4 vCPUs (AMD EPYC).", "Our DFT code, r²SCAN DFPT Γ-point phonons, permittivity and Born charges with their ground state (12 atoms, 120 k-points, further k-points of its own for the field's response): 59 s on 16 vCPUs (AMD EPYC).", "pydefect, finite-size charge corrections, 26 runs: 2 to 5 s each on 4 vCPUs (Intel Xeon), summing to 71 s.", "Its runs, timed or not, include those on the perfect crystal, and the semilocal search for the defect's structures."]}}